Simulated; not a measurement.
{"formula": "BaCu10P4", "space_group": "C2/m", "property": "relaxed structure and formation energy", "method": {"name": "r²SCAN", "program": "dft", "known_error": "On compounds other than oxides and halides in our tests, it missed measured formation enthalpies by 0.06 eV per atom and volumes by 1.6% on average. Its competing phases and elements may have used one too. Put on one zero, their energies agreed within 0.13 meV per atom in nine of ten, but about one magnetic run in fifty ended in another state."}, "notes": ["A learned potential took the relaxation's first steps, and DFT finished it. No distortion of lower symmetry was looked for, except any that an order of spins or orbitals brings, so the crystal may be unstable against one.", "The hull is built from a list of measured and predicted phases of these elements, in the same method. Most of those were relaxed by a learned potential and then loosely by DFT, which in a few left the potential's cell as it was.", "In our tests the cohesive energies of 22 transition metals missed by 0.4 eV per atom on average, and a compound carries its elements' errors in proportion.", "The states at the Fermi level are averaged over about 0.1 eV.", "A label such as Cu1 counts that element's sites, in the structure's order.", "The formation energy is relative to bcc Ba, fcc Cu and black P (measured enthalpies usually start from red P or else from white P, which lies higher).", "Our list of phases has no other structure of this formula, so none was compared."], "values": {"formation_energy_eV_per_atom": -0.28, "energy_above_hull_meV_per_atom": 28, "cohesive_energy_eV_per_atom": 3.91, "band_gap_eV": 0.0, "states_at_fermi_level_per_eV_per_atom": 0.23, "unenhanced_sommerfeld_coefficient_mJ_per_K2_per_mol_of_atoms": 0.55, "density_g_per_cm3": 6.96, "volume_Å3_per_atom": 14.25, "magnetic_order": "none", "dimensions_of_bonding": 3, "is_polar": false, "nearest_neighbours_Å": {"Cu–P": 2.25, "Ba–P": 3.17}, "neighbours": {"Ba": "7 P at 3.17 to 3.27 Å", "Cu1 and Cu3": "3 P at 2.25 to 2.40 Å and 8 Cu at 2.48 to 2.88 Å", "Cu2": "3 P (1 at 2.26 and 2 at 2.45 Å) and 8 Cu at 2.58 to 3.00 Å [1 more P at 3.11 Å]", "Cu4 and Cu7": "2 P at 2.36 Å and 9 Cu at 2.52 to 2.85 Å [1 more P at 3.10 to 3.11 Å]", "Cu5": "2 P at 2.40 and 2.44 Å and 8 Cu at 2.52 to 2.66 Å", "Cu6": "4 P (1 at 2.37, 1 at 2.48 and 2 at 2.49 Å) and 5 Cu (1 at 2.55, 2 at 2.67 and 2 at 2.68 Å) [CuP₄ tetrahedron, angles 100 to 116°]", "Cu8": "2 P at 2.25 and 2.29 Å (161° apart) and 9 Cu at 2.62 to 2.88 Å", "Cu9": "3 P (2 at 2.33 and 1 at 2.37 Å) and 6 Cu at 2.56 to 2.92 Å", "Cu10": "3 P (1 at 2.34 and 2 at 2.39 Å) and 6 Cu at 2.56 to 2.68 Å", "P1": "6 Cu at 2.26 to 2.39 Å and 1 Ba at 3.17 Å", "P2, P3 and P4": "7 Cu at 2.25 to 2.49 Å and 2 Ba at 3.19 to 3.27 Å"}, "shortest_distances_of_other_pairs_Å": {"Ba–Cu": 3.42, "Ba–Ba": 3.82}, "lowest_mixture_of_other_formulas": [{"formula": "BaCu8P4", "space_group": "I4/m", "share_of_atoms": 0.867, "formation_energy_eV_per_atom": -0.355, "structure_is_from": "the Materials Project"}, {"formula": "Cu", "share_of_atoms": 0.133}], "energy_above_that_mixture_meV_per_atom": 28}, "structure": {"cell": {"a": 23.469, "b": 3.816, "c": 9.573, "beta": 94.06}, "sites": [["Ba", "4i", 0.1424, 0, 0.2847], ["Cu", "4i", 0.0496, 0, 0.5772], ["Cu", "4i", 0.0586, 0, 0.9467], ["Cu", "4i", 0.1529, 0, 0.6515], ["Cu", "4i", 0.1678, 0, 0.9295], ["Cu", "4i", 0.2764, 0, 0.9324], ["Cu", "4i", 0.2861, 0, 0.4629], ["Cu", "4i", 0.2829, 0, 0.1964], ["Cu", "4i", 0.4012, 0, 0.2243], ["Cu", "4i", 0.4664, 0, 0.8811], ["Cu", "4i", 0.4734, 0, 0.6156], ["P", "4i", 0.0071, 0, 0.2377], ["P", "4i", 0.2487, 0, 0.686], ["P", "4i", 0.3794, 0, 0.9913], ["P", "4i", 0.3918, 0, 0.4607]], "relaxed_in": "r²SCAN", "before_relaxation": {"source": "a calculated one from the Materials Project", "space_group": "C2/m", "cell": {"a": 23.352, "b": 3.889, "c": 9.548, "beta": 92.55}, "sites": [["Ba", "4i", 0.1433, 0, 0.2826], ["Cu", "4i", 0.0488, 0, 0.5724], ["Cu", "4i", 0.0571, 0, 0.9521], ["Cu", "4i", 0.1509, 0, 0.6476], ["Cu", "4i", 0.1666, 0, 0.9276], ["Cu", "4i", 0.2766, 0, 0.9317], ["Cu", "4i", 0.2863, 0, 0.4648], ["Cu", "4i", 0.2873, 0, 0.1985], ["Cu", "4i", 0.4142, 0, 0.2276], ["Cu", "4i", 0.4665, 0, 0.8817], ["Cu", "4i", 0.474, 0, 0.6179], ["P", "4i", 0.0078, 0, 0.2338], ["P", "4i", 0.2467, 0, 0.6904], ["P", "4i", 0.3777, 0, 0.9982], ["P", "4i", 0.3924, 0, 0.4633]]}}, "notes_on_the_results": {"notes": ["Through its 7 P, Ba shares faces with 2 Ba, edges with 14 Cu, and corners with 20 Cu. Through its 2 to 4 P, each Cu shares edges with 0 to 3 Ba and 0 to 5 Cu, and corners with 0 to 4 Ba and 10 to 15 Cu (Cu–P–Cu 66 to 153°).", "No lower state came from starting with parallel spins."]}, "run_times": {"relaxation_and_ground_state": ["The learned potential PET-MAD, first guess at the structure, which DFT may not use (30 atoms): 14 s on 4 vCPUs (Intel Xeon).", "r²SCAN single point, 5 runs (30 atoms): from 19 s (80 k-points, light settings) to 55 s (270 k-points) on 16 vCPUs (AMD EPYC), summing to 2.7 min.", "r²SCAN relaxation (30 atoms, 120 k-points, 6 steps): 55 s on 16 vCPUs (AMD EPYC).", "r²SCAN single point with band energies (30 atoms, 120 k-points, bands at 177 k-points): 99 s on 16 vCPUs (AMD EPYC).", "Together these used 85 vCPU-minutes."]}}